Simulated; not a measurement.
{"formula": "FeHf2F11", "space_group": "Ibam", "property": "magnetic ground state among collinear orders", "method": {"name": "r²SCAN+U (U = 2.5 eV on Fe)", "program": "dft", "known_error": "On oxides and halides with a U in our tests, it told rightly whether a magnet has a net moment or is an antiferromagnet in 158 of 184, missed measured ordered moments by 0.3 μB on average, and gave an order to 10 of 11 that really have none. Its competing phases and elements may have used any of our builds. Put on one zero, their energies agreed within 0.13 meV per atom in nine of ten, but about one magnetic run in fifty ended in another state."}, "notes": ["The moments are spins alone, and a site's is that within a sphere whose radius is about 0.4 of its atom's shortest bond.", "A label such as F3 counts that element's sites, in the structure's order.", "The values with spin–orbit coupling rest on a further run, with no atom moved and the spins started along c. All the others leave it out.", "In our tests on five chlorides and bromides, the gap in r²SCAN with a U was up to 1.5 eV too narrow. We have tested no fluoride, whose gap may be several eV too narrow."], "caution": "Some of these results are doubtful; see the notes after them.", "structure": {"cell": {"a": 7.748, "b": 9.57, "c": 10.095}, "sites": [["Fe", "4a", 0, 0, 0.25], ["Hf", "8j", 0.1265, 0.3112, 0], ["F", "4d", 0.5, 0, 0], ["F", "8j", 0.1375, 0.715, 0], ["F", "16k", 0.0805, 0.1395, 0.131], ["F", "16k", 0.2372, 0.4013, 0.152]], "relaxed_in": "r²SCAN+U (U = 2.5 eV on Fe)", "starting_structure": "a calculated one from the Alexandria database"}, "values": {"magnetic_order": "antiferromagnetic", "kind_of_order_is_decided_in_this_method": true, "net_moment_μB_per_formula_unit": 0.0, "site_moments_μB": {"Fe": [4.08, -4.08], "F3": [0.1, -0.1]}, "with_spin_orbit": {"sizes_of_spin_moments_μB": {"Fe": 4.08}}, "without_it_on_the_same_k_points": {"sizes_of_spin_moments_μB": {"Fe": 4.08}}, "list_of_orders": [{"order": "the ground state's order (spins opposed in all of the Fe–Fe pairs at 5.05 Å and none at 6.16 Å)", "energy_meV_per_magnetic_atom": -1.4}, {"order": "spins opposed in all of the Fe–Fe pairs at 5.05 Å and half at 6.16 Å", "energy_meV_per_magnetic_atom": -1.0}, {"order": "spins opposed in all of the Fe–Fe pairs at 5.05 Å and all at 6.16 Å", "energy_meV_per_magnetic_atom": -0.7}, {"order": "spins opposed in half of the Fe–Fe pairs at 5.05 Å and half at 6.16 Å", "energy_meV_per_magnetic_atom": -0.7}, {"order": "parallel spins", "energy_meV_per_magnetic_atom": 0}]}, "ground_state": {"method": "r²SCAN+U", "program": "dft", "energy_above_hull_meV_per_atom": 102}, "notes_on_the_results": {"notes": ["By their coarse meshes of k-points, the list's energies can be several meV off.", "Spins are opposed in all of the Fe–Fe pairs at 5.05 Å and in none at 6.16 Å. The spins form alternating (001) layers, 5.0 Å apart.", "This is the lowest state found from eight collinear starts. The list's distances and energies, per Fe, are from rougher runs with fewer k-points, on the structure relaxed from parallel spins. With the full k-points, and relaxed only where that promised a gain, this state lies 1.4 meV per Fe below parallel spins. Relaxing this order promised next to no gain, so its structure is the one to which the parallel start relaxed. The list leaves out further states, from −0.7 up."]}}